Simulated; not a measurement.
{"formula": "Cs4Ga5Al", "space_group": "C2", "property": "Bader charges", "method": {"name": "r²SCAN, with Bader's analysis of the density", "program": "our DFT code", "known_error": "In our tests on over 100 crystals, our DFT code's and VASP's mean charges of an element differed by 0.01 e in the median, and by about 0.3 e at most, in perchlorates, where our DFT code's match a calculation with all the electrons."}, "notes": ["Sites are numbered by element in the order of the structure's list, and are given only where an element's atoms differ by 0.05 e or more.", "A Bader charge is not an oxidation state: in a salt it's usually smaller, and in an alloy it also counts how the atoms share the space.", "Our own script averages the atoms' charges, and gives any maximum of the density on a bond between two like atoms of a non-metal or metalloid to those atoms."], "caution": "The crystal's structure or ground state is in some doubt; see the notes after the results.", "structure": {"cell": {"a": 16.777, "b": 6.177, "c": 12.327, "beta": 131.02}, "sites": [["Cs", "4c", 0.1052, 0, 0.3641], ["Cs", "4c", 0.2279, 0.4974, 0.8324], ["Ga", "2a", 0, 0.8055, 0], ["Ga", "4c", 0.0511, 0.5094, 0.9211], ["Ga", "4c", 0.1538, 0.4991, 0.2043], ["Al", "2a", 0, 0.2065, 0]], "relaxed_in": "r²SCAN", "starting_structure": "a calculated one from the Alexandria database"}, "values": {"mean_charges_e": {"Cs": 0.7, "Ga": -0.74, "Al": 0.91}, "charges_of_unlike_sites_e": {"Ga1": -0.82, "Ga2": -0.78, "Ga3": -0.66}, "mean_basin_volumes_Å3": {"Cs": 46.8, "Ga": 40.5, "Al": 17.2}}, "ground_state": {"method": "r²SCAN", "program": "our DFT code", "energy_above_hull_meV_per_atom": 53, "magnetic_order": "none"}, "notes_on_the_results": {"notes": ["The basins leave out 16% of the cell, where the density is under 0.001 electrons per bohr³.", "The remaining notes are on the crystal's structure and ground state.", "In r²SCAN, a gap as narrow as this crystal's is often half the real one, or less."]}, "run_times": {"this_property": ["Our DFT code, r²SCAN single point with Bader charges (10 atoms, 81 k-points): 58 s on 4 vCPUs (Intel Xeon)."]}}